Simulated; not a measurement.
{"formula": "CaMn4Ge6", "space_group": "I-42m", "property": "magnetic ground state among collinear orders", "method": {"name": "r²SCAN", "program": "dft", "known_error": "On metals of V to Ni other than oxides and halides in our tests, it told rightly whether a magnet has a net moment or is an antiferromagnet in 82 of 96, made strong magnets' net moments 14% too large on average, and gave moments to 13 of 22 that have no magnetic order. Its competing phases and elements may have used any of our builds. Put on one zero, their energies agreed within 0.13 meV per atom in nine of ten, but about one magnetic run in fifty ended in another state."}, "notes": ["The moments are spins alone, and a site's is that within a sphere whose radius is about 0.4 of its atom's shortest bond.", "A label such as Ge2 counts that element's sites, in the structure's order.", "Plain r²SCAN's moments in the antiferromagnetic metals that we tested were about right where the measured ones are large, but 1 to 2 μB too high where those are about 2 μB or less. Plain r²SCAN also gives moments, small or large, to many metals that have no magnetic order."], "caution": "Some of these results are doubtful; see the notes after them.", "values": {"magnetic_order": "antiferromagnetic", "kind_of_order_is_decided_in_this_method": true, "net_moment_μB_per_formula_unit": 0.0, "site_moments_μB": {"Mn": [2.98, -2.98, 2.81, -2.81], "Ge2": [0.13, -0.13, 0.06, -0.06]}, "list_of_orders": [{"order": "the ground state's order (spins opposed in none of the Mn–Mn pairs at 2.58 Å and half at 4.57 Å)", "energy_meV_per_magnetic_atom": -171}, {"order": "spins opposed in all of the Mn–Mn pairs at 2.58 Å and half at 4.57 Å", "energy_meV_per_magnetic_atom": -132}, {"order": "spins opposed in all of the Mn–Mn pairs at 2.58 Å and all at 4.57 Å", "energy_meV_per_magnetic_atom": -100}, {"order": "spins opposed in all of the Mn–Mn pairs at 2.58 Å and none at 4.57 Å", "energy_meV_per_magnetic_atom": -94}, {"order": "parallel spins", "energy_meV_per_magnetic_atom": 0}]}, "structure": {"cell": {"a": 6.547, "c": 8.972}, "sites": [["Ca", "2a", 0, 0, 0], ["Mn", "8i", 0.1588, 0.1588, 0.4145], ["Ge", "4c", 0, 0.5, 0], ["Ge", "8i", 0.198, 0.198, 0.6938]], "relaxed_in": "r²SCAN", "starting_structure": "a calculated one from the Open Quantum Materials Database"}, "ground_state": {"method": "r²SCAN", "program": "dft", "energy_above_hull_meV_per_atom": 211}, "notes_on_the_results": {"notes": ["By their coarse meshes of k-points, the list's energies can be several meV off.", "Spins are parallel out to 2.94 Å, and opposed in half of the Mn–Mn pairs at 4.57 Å and in all at 4.72 Å. The spins form (110) layers 1.5 to 1.7 Å apart, three up and three down.", "This is the lowest state found from 24 collinear starts. The list's distances and energies, per Mn, are from rougher runs with fewer k-points, on one structure close to the final one. With the two compared states relaxed and with the full k-points, this state lies 119 meV per Mn below parallel spins. The list leaves out further states, from −77 up.", "In its magnetic order, a distortion strains the crystal by up to 0.7% and shifts atoms by up to 0.09 Å, which is averaged out in the structure that is given."]}}